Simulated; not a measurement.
{"formula": "ScZrTaO6", "space_group": "P4_2nm", "property": "Seebeck coefficient against doping and temperature", "of": {"carriers": "holes"}, "method": {"name": "Boltzmann equation at a constant relaxation time, on r²SCAN's bands with spin–orbit coupling", "program": "The DFT code and BoltzTraP2 26.3.1", "known_error": "In our only tests with gaps over 1 eV in r²SCAN, on three oxides and TiCoSb, whose gaps reach 2.2 eV, it fell short of all 14 measured coefficients, typically by a third. Our checks add no k-points between the lines that a note describes, so a value can occasionally be off by several times what they show, above all where many bands cross near an edge, as in a supercell."}, "notes": ["Each mass is that of one parabolic band with as many holes and the same conductivity or Seebeck coefficient.", "The values without an axis are for grains of all orientations side by side.", "While one sign of carrier conducts, the coefficient depends on how the relaxation time changes with energy, and not on its length. The second set of values has scattering in proportion to the density of states, which in doped crystals missed measurements by more, nearly always falling short, and sometimes had the wrong sign.", "Doping only moves the Fermi level in the static crystal's bands, which is crude at 10²¹ per cm³. Phonon drag and polarons are left out, and whether the crystal can be so doped or so heated isn't calculated.", "The remaining notes are on the crystal's structure and ground state.", "In a wide-gap oxide of Ti, V, Nb, Ta, Mo or W, the gap in r²SCAN is typically 0 to 15% below the measured edge of absorption, by our tests."], "caution": "Some of these results are doubtful; see the notes after them.", "structure": {"cell": {"a": 4.799, "c": 9.518}, "sites": [["Sc", "2a", 0, 0, 0], ["Zr", "2a", 0, 0, 0.333], ["Ta", "2a", 0, 0, 0.6671], ["O", "4c", 0.1907, 0.1907, 0.5089], ["O", "4c", 0.1918, 0.1918, 0.8252], ["O", "4c", 0.205, 0.205, 0.1688]], "relaxed_in": "r²SCAN", "starting_structure": "a calculated one from the Alexandria database"}, "values": {"net_doping_per_cm3": [1e+18, 1e+19, 1e+20, 1e+21], "seebeck_coefficient_microvolt_per_K": {"300 K": [584, 386, 196, 58], "600 K": [672, 474, 279, 108], "900 K": [724, 526, 330, 148]}, "seebeck_coefficient_with_scattering_by_density_of_states_microvolt_per_K": {"300 K": [540, 343, 158, 33], "600 K": [625, 427, 233, 67], "900 K": [672, 473, 277, 96]}, "seebeck_coefficient_by_axis_microvolt_per_K": {"a": {"300 K": [582, 385, 196, 57], "600 K": [671, 473, 278, 108], "900 K": [724, 526, 330, 150]}, "c": {"300 K": [null, null, 199, null], "600 K": [674, 476, 281, 108], "900 K": [724, 526, 329, 145]}}, "conductivity_over_relaxation_time_1e18_per_ohm_m_s": {"300 K": [0.014, 0.14, 1.4, 13], "600 K": [0.014, 0.14, 1.4, 13], "900 K": [0.013, 0.13, 1.3, 12]}, "conductivity_over_relaxation_time_by_axis_1e18_per_ohm_m_s": {"a": {"300 K": [0.015, 0.15, 1.5, 14], "600 K": [0.014, 0.14, 1.4, 13], "900 K": [0.013, 0.13, 1.3, 12]}, "c": {"300 K": [null, null, 1.3, 13], "600 K": [0.012, 0.12, 1.2, 12], "900 K": [0.012, 0.12, 1.2, 11]}}, "fermi_level_below_the_valence_band_top_eV": {"300 K": [-0.11, -0.05, 0.02, 0.17], "600 K": [-0.28, -0.16, -0.03, 0.16], "900 K": [-0.46, -0.28, -0.1, 0.13]}, "conductivity_mass_in_electron_masses": {"300 K": [2.0, 2.0, 2.0, 2.1], "600 K": [2.1, 2.1, 2.1, 2.2], "900 K": [2.2, 2.2, 2.2, 2.3]}, "seebeck_mass_in_electron_masses": {"300 K": [2.0, 2.0, 2.0, 2.0], "600 K": [2.0, 2.0, 2.0, 2.0], "900 K": [2.0, 2.0, 2.0, 2.0]}, "highest_power_factor_over_relaxation_time_1e10_W_per_m_K2_s": {"300 K": 5.9, "600 K": 16, "900 K": 26}, "doping_at_that_power_factor_per_cm3": {"300 K": 3e+20, "600 K": 6e+20, "900 K": 1e+21}, "seebeck_coefficient_at_that_power_factor_microvolt_per_K": {"300 K": 130, "600 K": 142, "900 K": 148}, "gap_of_these_bands_eV": 3.8}, "ground_state": {"method": "r²SCAN", "program": "dft", "energy_above_hull_meV_per_atom": 37, "magnetic_order": "none"}, "notes_on_the_results": {"notes": ["The bands have a gap of 3.80 eV, against a gap of 3.83 eV without spin–orbit coupling.", "Within 0.3 eV of their top, the valence bands have maxima at Γ (one valley).", "The sums count the calculated bands' states within 1.2 eV of the band edges, with BoltzTraP2's limit on the Fermi function's argument (fd._FD_XMAX) set to 60. For the second set, our script finds the mean squared velocity at each energy in bins of 0.005 meV, on up to eight randomly shifted k-meshes.", "BoltzTraP2 interpolated the bands from 347 k-points that symmetry leaves distinct, and misses further points near the edges by about 1 meV. The crystal's lattice planes lie up to 9.5 Å apart, so each k-point near a band edge was put on a line of 12 across the zone, at right angles to those planes. As a check, the sums were repeated with lines of half as many, and with a Fourier series that is smoother from one line to the next, each time with other random shifts. That changes the given tables of Seebeck coefficients and conductivities by 5% or less, with a coefficient's size taken as at least 86 μV/K and at most 500. Any that it changes by over 5%, or doesn't give, is null, as is an axis's coefficient wherever its conductivity is. So is any mass or power factor that rests on one, or itself changes by over 10%, or whose best doping isn't settled.", "The highest power factor is sought among the dopings of 10¹⁷ to 10²¹ per cm³ that give the coefficient the carriers' own sign, and leave the Fermi level within 0.5 eV of the gap. At 900 K it is still rising at one of those limits."]}, "run_times": {"this_property": ["r²SCAN+SOC single point with band energies, 3 runs (18 atoms, 75 k-points): from 12 s (bands at 30 k-points) to 2.3 min (bands at 130 k-points) on 16 vCPUs, summing to 2.8 min.", "r²SCAN+SOC single point with band energies (18 atoms, 75 k-points, bands at 217 k-points): 2.7 min on 16 vCPUs (Intel Xeon).", "BoltzTraP2, band interpolation and Boltzmann transport, 3 runs (18 atoms, 32 bands): from 55 s to 65 s (both of those: 347 irreducible k-points) on 4 vCPUs (AMD EPYC), summing to 3.0 min.", "BoltzTraP2, band interpolation and search for valleys (18 atoms, 32 bands, 136 irreducible k-points): 3 s on 4 vCPUs (AMD EPYC).", "Together these used 1.7 vCPU-hours."]}}